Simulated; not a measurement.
{"material": "HfGa3", "structure_type": "space group I4/mmm", "space_group": "I4/mmm (139)", "method": "Plane-wave PAW DFT, on a perfect, fully ordered crystal. r²SCAN, PBEsol and RPBE each relaxed it at 0 K within its space group, and searched its primitive cell for a lower electronic or magnetic state. Each keeps its own lattice. The main method is r²SCAN, whose lattice and moments any further method takes, with no such search. Spin–orbit coupling is left out unless it's named. Each film or square line is a flawless single crystal at 295 K, with the bulk's bands, and with walls that are assumed to scatter every electron diffusely. Grain boundaries, liners, surface states and confinement are left out, so the narrowest widths only show that model's limit. It's solved in the relaxation-time approximation, in which each state takes the transport time of the nearest patch of the Fermi surface in the bulk's full Boltzmann solution for scattering by phonons. A mean is over 192 evenly spread orientations, as for long grains in series.", "lab_check": "This model passed its lab check on elemental metals' films. With diffuse faces the main method differed from 16 measured rises in resistivity of thin single-crystal films, of 6 elemental metals and nearly all from one laboratory, by 39% on average (12 too low), where our limit for passing is 50%, and gave about half of the one magnet's. It differed from 12 less certain values by a factor of 1.5 on average. An earlier study of this model missed a stricter limit on more films. Lines are unchecked. No compound has a firm check.", "conventional_cell_by_method": {"r²SCAN": {"a_A": 3.858, "c_A": 9.023}, "PBEsol": {"a_A": 3.844, "c_A": 8.9549}, "RPBE": {"a_A": 3.9375, "c_A": 9.1746}}, "primitive_cell_in_r²SCAN": {"vectors_A": [[-1.929, 1.929, 4.5115], [1.929, -1.929, 4.5115], [1.929, 1.929, -4.5115]], "fractional_sites": [["Hf", 0.0, 0.0, 0.0], ["Ga", 0.5, 0.5, 0.0], ["Ga", 0.75, 0.25, 0.5], ["Ga", 0.25, 0.75, 0.5]]}, "largest_difference_from_a_fuller_solution_on_the_Cartesian_axes_at_5_to_20_nm_percent": {"r²SCAN": 0.4, "PBEsol": 0.5, "RPBE": 0.6, "r²SCAN with spin–orbit coupling": 0.4}, "widths_nm": [2, 3, 4, 5, 7, 10, 15, 20, 30, 50], "mean_resistivity_uohm_cm": {"r²SCAN": {"bulk": 11.5, "film": [42.5, 33.3, 28.4, 25.3, 21.5, 18.6, 16.2, 15.0, 13.7, 12.8], "line": [83.3, 59.7, 47.7, 40.5, 32.2, 25.8, 20.9, 18.4, 15.9, 14.0]}, "PBEsol": {"bulk": 11.2, "film": [42.0, 32.8, 28.0, 24.9, 21.2, 18.3, 15.9, 14.7, 13.5, 12.5], "line": [82.4, 59.0, 47.1, 40.0, 31.7, 25.5, 20.6, 18.1, 15.7, 13.8]}, "RPBE": {"bulk": 12.9, "film": [44.9, 35.3, 30.2, 27.0, 23.2, 20.1, 17.7, 16.4, 15.1, 14.2], "line": [86.0, 61.9, 49.8, 42.4, 33.9, 27.4, 22.4, 19.9, 17.4, 15.5]}, "r²SCAN with spin–orbit coupling": {"bulk": 11.6, "film": [42.9, 33.6, 28.7, 25.5, 21.8, 18.8, 16.4, 15.2, 13.9, 12.9], "line": [84.0, 60.2, 48.1, 40.9, 32.5, 26.1, 21.1, 18.6, 16.1, 14.2]}}, "least_and_most_of_the_orientations_tried_in_r²SCAN_uohm_cm": {"film": {"5 nm": [18.5, 31.2], "10 nm": [14.9, 21.6], "20 nm": [13.0, 16.2]}, "line": {"5 nm": [28.6, 46.2], "10 nm": [20.0, 28.4], "20 nm": [15.5, 19.7]}}, "by_top_face_in_r²SCAN_uohm_cm": {"(001), with the current along [100]": {"film": {"5 nm": 21.3, "10 nm": 16.5, "20 nm": 13.8}, "line": {"5 nm": 45.9, "10 nm": 28.1, "20 nm": 19.2}}, "(001), with the current at right angles to [100]": {"film": {"5 nm": 21.3, "10 nm": 16.5, "20 nm": 13.8}, "line": {"5 nm": 45.9, "10 nm": 28.2, "20 nm": 19.2}}, "(100), with the current along [010]": {"film": {"5 nm": 31.2, "10 nm": 21.6, "20 nm": 16.2}, "line": {"5 nm": 45.9, "10 nm": 28.2, "20 nm": 19.2}}, "(100), with the current at right angles to [010]": {"film": {"5 nm": 25.8, "10 nm": 19.3, "20 nm": 15.8}, "line": {"5 nm": 38.9, "10 nm": 25.8, "20 nm": 19.0}}, "(110), with the current along [1-11]": {"film": {"5 nm": 23.1, "10 nm": 17.8, "20 nm": 14.9}, "line": {"5 nm": 43.5, "10 nm": 27.5, "20 nm": 19.4}}, "(110), with the current at right angles to [1-11]": {"film": {"5 nm": 20.4, "10 nm": 16.0, "20 nm": 13.6}, "line": {"5 nm": 38.3, "10 nm": 24.7, "20 nm": 17.8}}, "(101), with the current along [010]": {"film": {"5 nm": 30.5, "10 nm": 21.1, "20 nm": 16.0}, "line": {"5 nm": 46.2, "10 nm": 28.4, "20 nm": 19.3}}, "(101), with the current at right angles to [010]": {"film": {"5 nm": 28.0, "10 nm": 20.2, "20 nm": 16.0}, "line": {"5 nm": 43.4, "10 nm": 27.5, "20 nm": 19.5}}, "(111), with the current along [1-10]": {"film": {"5 nm": 18.5, "10 nm": 14.9, "20 nm": 13.0}, "line": {"5 nm": 28.6, "10 nm": 20.0, "20 nm": 15.5}}, "(111), with the current at right angles to [1-10]": {"film": {"5 nm": 26.9, "10 nm": 19.8, "20 nm": 16.0}, "line": {"5 nm": 41.4, "10 nm": 26.7, "20 nm": 19.2}}}, "mean_resistivity_of_a_10_nm_line": {"range_across_methods_as_percent_of_their_mean": 7.5, "over_copper's_in_the_same_functional": {"r²SCAN": 3.18, "PBEsol": 3.17, "RPBE": 3.16, "r²SCAN with spin–orbit coupling": 3.21}}, "mean_resistivity_of_a_5_nm_line": {"range_across_methods_as_percent_of_their_mean": 5.9, "over_copper's_in_the_same_functional": {"r²SCAN": 2.79, "PBEsol": 2.79, "RPBE": 2.75, "r²SCAN with spin–orbit coupling": 2.82}}, "run_times": ["r²SCAN relaxation of the crystal, with a search for lower electronic states, in the DFT code (4 atoms): 248 s on 32 vCPUs (AMD EPYC 9755).", "PBEsol relaxation of the crystal, with a search for lower electronic states, in the DFT code (4 atoms): 181 s on 32 vCPUs (Intel Xeon).", "RPBE relaxation of the crystal, with a search for lower electronic states, in the DFT code (4 atoms): 271 s on 32 vCPUs (AMD EPYC 9755).", "r²SCAN phonons and phonon-limited resistivity, in the DFT code (4 atoms): 106 s on one H100.", "PBEsol phonons and phonon-limited resistivity, in the DFT code (4 atoms): 106 s on one H100.", "RPBE phonons and phonon-limited resistivity, in the DFT code (4 atoms): 985 s on 32 vCPUs (AMD EPYC 9755).", "r²SCAN with spin–orbit coupling phonons and phonon-limited resistivity, in the DFT code (4 atoms): 377 s on one H100."]}